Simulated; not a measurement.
{"formula": "Sr2MgSb2", "space_group": "Cmc2_1", "property": "Seebeck coefficient against doping and temperature", "of": {"carriers": "electrons"}, "method": {"name": "Boltzmann equation at a constant relaxation time, on r²SCAN's bands with spin–orbit coupling and without rVV10", "program": "The DFT code and BoltzTraP2 26.3.1", "known_error": "In our only tests with gaps over 1 eV in r²SCAN, on three oxides and TiCoSb, whose gaps reach 2.2 eV, it fell short of all 14 measured coefficients, typically by a third. Our checks add no k-points between the lines that a note describes, so a value can occasionally be off by several times what they show, above all where many bands cross near an edge, as in a supercell."}, "notes": ["Each mass is that of one parabolic band with as many electrons and the same conductivity or Seebeck coefficient.", "The values without an axis are for grains of all orientations side by side.", "While one sign of carrier conducts, the coefficient depends on how the relaxation time changes with energy, and not on its length. The second set of values has scattering in proportion to the density of states, which in doped crystals missed measurements by more, nearly always falling short, and sometimes had the wrong sign.", "Doping only moves the Fermi level in the static crystal's bands, which is crude at 10²¹ per cm³. Phonon drag and polarons are left out, and whether the crystal can be so doped or so heated isn't calculated.", "The remaining notes are on the crystal's structure and ground state.", "Without spin–orbit coupling, a narrow gap in r²SCAN+rVV10 of a compound of Sb, Te, Hg or Tl can be too wide as well as too narrow.", "With spin–orbit coupling a gap in r²SCAN+rVV10 is usually too narrow, so it needn't be nearer the real one than the gap without."], "caution": "Some of these results are doubtful; see the notes after them.", "structure": {"cell": {"a": 4.766, "b": 17.834, "c": 7.938}, "sites": [["Sr", "4a", 0, 0.0293, 0], ["Sr", "4a", 0, 0.2027, 0.3264], ["Mg", "4a", 0, 0.4051, 0.1545], ["Sb", "4a", 0, 0.1713, 0.7423], ["Sb", "4a", 0, 0.4364, 0.7891]], "relaxed_in": "r²SCAN+rVV10", "starting_structure": "a calculated one, made by putting other elements into a structure from the Materials Project or the Crystallography Open Database and relaxing it with the learned potential PET-OMat"}, "values": {"net_doping_per_cm3": [1e+18, 1e+19, 1e+20, 1e+21], "seebeck_coefficient_microvolt_per_K": {"300 K": [-384, -195, -60, null], "600 K": [-475, -280, -113, null], "900 K": [-527, -338, -161, null]}, "seebeck_coefficient_with_scattering_by_density_of_states_microvolt_per_K": {"300 K": [-337, -153, -33, null], "600 K": [-423, -230, -67, null], "900 K": [-470, -276, -97, null]}, "seebeck_coefficient_by_axis_microvolt_per_K": {"a": {"300 K": [-384, -195, -59, null], "600 K": [-474, -280, -112, null], "900 K": [-528, -336, -158, null]}, "b": {"300 K": [-385, -196, -61, null], "600 K": [-477, -283, -115, null], "900 K": [-523, -340, -162, null]}, "c": {"300 K": [-383, -194, -59, null], "600 K": [-474, -280, -113, null], "900 K": [-525, -342, -170, null]}}, "conductivity_over_relaxation_time_1e18_per_ohm_m_s": {"300 K": [0.087, 0.86, 7.9, null], "600 K": [0.083, 0.82, 7.5, null], "900 K": [0.077, 0.76, 7.0, null]}, "conductivity_over_relaxation_time_by_axis_1e18_per_ohm_m_s": {"a": {"300 K": [0.19, 1.9, 17, null], "600 K": [0.18, 1.8, 16, null], "900 K": [0.16, 1.6, 15, null]}, "b": {"300 K": [0.035, 0.35, 3.3, null], "600 K": [0.034, 0.34, 3.2, null], "900 K": [0.032, 0.31, 2.9, null]}, "c": {"300 K": [0.039, 0.39, 3.5, null], "600 K": [0.037, 0.37, 3.4, null], "900 K": [0.035, 0.34, 3.2, null]}}, "undoped_seebeck_coefficient_microvolt_per_K": {"600 K": -306, "900 K": -236}, "undoped_seebeck_coefficient_with_scattering_by_density_of_states_microvolt_per_K": {"600 K": -658, "900 K": -479}, "undoped_seebeck_coefficient_by_axis_microvolt_per_K": {"a": {"600 K": -588, "900 K": -426}, "b": {"600 K": null, "900 K": 33}, "c": {"600 K": 128, "900 K": 68}}, "undoped_conductivity_over_relaxation_time_1e18_per_ohm_m_s": {"600 K": 0.00019, "900 K": 0.01}, "undoped_conductivity_over_relaxation_time_by_axis_1e18_per_ohm_m_s": {"a": {"600 K": 0.00035, "900 K": 0.018}, "b": {"600 K": 0.00011, "900 K": 0.0056}, "c": {"600 K": 0.00013, "900 K": 0.0063}}, "undoped_carriers_of_each_sign_per_cm3": {"600 K": 1600000000000000.0, "900 K": 8.9e+16}, "fermi_level_above_the_conduction_band_bottom_eV": {"300 K": [-0.05, 0.02, 0.17, null], "600 K": [-0.16, -0.03, 0.16, null], "900 K": [-0.29, -0.1, 0.12, null]}, "conductivity_mass_in_electron_masses": {"300 K": [0.32, 0.33, 0.36, null], "600 K": [0.34, 0.34, 0.37, null], "900 K": [0.37, 0.37, 0.4, null]}, "seebeck_mass_in_electron_masses": {"300 K": [0.43, 0.43, 0.44, null], "600 K": [0.43, 0.43, 0.45, null], "900 K": [0.46, 0.46, 0.48, null]}, "highest_power_factor_over_relaxation_time_1e10_W_per_m_K2_s": {"300 K": 4.5, "600 K": 13, "900 K": 23}, "doping_at_that_power_factor_per_cm3": {"300 K": 8e+20, "600 K": 9e+20, "900 K": 8e+20}, "seebeck_coefficient_at_that_power_factor_microvolt_per_K": {"300 K": -34, "600 K": -56, "900 K": -80}, "with_a_coefficient_of_at_least_100_microvolt_per_K": {"highest_power_factor_over_relaxation_time_1e10_W_per_m_K2_s": {"300 K": 3.6, "600 K": 9.7, "900 K": 20}, "doping_at_that_power_factor_per_cm3": {"300 K": 2e+19, "600 K": 7e+19, "900 K": 3e+20}, "seebeck_coefficient_at_that_power_factor_microvolt_per_K": {"300 K": -132, "600 K": -136, "900 K": -101}}, "gap_of_these_bands_eV": 1.03}, "ground_state": {"method": "r²SCAN+rVV10", "program": "dft", "energy_above_hull_meV_per_atom": 0, "magnetic_order": "none"}, "notes_on_the_results": {"notes": ["The bands have a gap of 1.03 eV, against a gap of 1.20 eV without spin–orbit coupling.", "Within 0.3 eV of their bottom, the conduction bands have minima at the zone-boundary point k = (0, 1, 0) (one valley). Here k is in the reciprocal axes of the conventional cell. Valleys with a barrier of under 15 meV between them count as one. Where two bands cross, the interpolation can make the crossing look like a valley.", "The sums count the calculated bands' states within 1.2 eV of the band edges, with BoltzTraP2's limit on the Fermi function's argument (fd._FD_XMAX) set to 60. For the second set, our script finds the mean squared velocity at each energy in bins of 0.005 meV, on up to eight randomly shifted k-meshes.", "BoltzTraP2 interpolated the bands from 418 k-points that symmetry leaves distinct, and misses further points near the edges by about 1 meV. The crystal's lattice planes lie up to 8.9 Å apart, so each k-point near a band edge was put on a line of 16 across the zone, at right angles to those planes. As a check, the sums were repeated with lines of half as many, and with a Fourier series that is smoother from one line to the next, each time with other random shifts. That changes the given tables of Seebeck coefficients and conductivities by 5% or less, with a coefficient's size taken as at least 86 μV/K and at most 500. Any that it changes by over 5%, or doesn't give, is null, as is an axis's coefficient wherever its conductivity is. So is any mass or power factor that rests on one, or itself changes by over 10%, or whose best doping isn't settled.", "The undoped values hang on the gap, and the coefficient above all on the assumption that electrons and holes have the same relaxation time. At 600 and 900 K they hold only for a perfect crystal, since a real one's defects can outnumber so few carriers. At 300 K so few carriers cross the gap that they aren't given.", "A Seebeck coefficient is also null where the Fermi level would lie over 0.5 eV beyond the gap, which wasn't calculated.", "The highest power factor is sought among the dopings of 10¹⁷ to 10²¹ per cm³ that give the coefficient the carriers' own sign, and leave the Fermi level within 0.5 eV of the gap. At 300 and 600 K it is still rising at one of those limits. At 300, 600 and 900 K its coefficient is under 100 μV/K in size, so the carriers' own conduction of heat would leave a poor thermoelectric."]}, "run_times": {"this_property": ["r²SCAN single point, 2 runs (10 atoms): 13 s (36 k-points) and 25 s (144 k-points) on 4 vCPUs (AMD EPYC).", "r²SCAN single point with band energies, 3 runs (10 atoms, 36 k-points): from 17 s (bands at 11 k-points) to 43 s (bands at 62 k-points) on 4 vCPUs (AMD EPYC), summing to 80 s.", "r²SCAN+SOC single point with band energies, 4 runs (10 atoms, 36 k-points): from 19 s (bands at 18 k-points) to 57 s (bands at 82 k-points) on 16 vCPUs, summing to 2.6 min.", "r²SCAN+SOC single point with band energies (10 atoms, 36 k-points, bands at 231 k-points): 96 s on 16 vCPUs (Intel Xeon).", "BoltzTraP2, band interpolation and Boltzmann transport, 3 runs (10 atoms, 20 bands): from 22 s to 36 s (both of those: 418 irreducible k-points) on 4 vCPUs (AMD EPYC), summing to 92 s.", "BoltzTraP2, band interpolation and search for valleys (10 atoms, 20 bands, 193 irreducible k-points): 6 s on 4 vCPUs (Intel Xeon).", "Together these used 82 vCPU-minutes."]}}